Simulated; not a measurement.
{"formula": "Ru2NbAl", "space_group": "Fm-3m", "property": "orbital make-up of the electronic states", "method": {"name": "r²SCAN, with Löwdin's projections of the states", "program": "our DFT code", "known_error": "In our tests on 61 crystals, our DFT code and VASP agreed within 0.05 eV on a centre and 1 point on a share nine times in ten, but another choice of orbitals often changes a share by 10 to 60% of itself, and typically moves a centre by 0.1 eV, or by 0.3 for an early metal's d and 0.7 for a metal's p."}, "notes": ["Our DFT code projects the states on free atoms' orbitals, made orthogonal by Löwdin's method, and our own script averages over energy, so counts and shares are approximate.", "A shell's centre is the mean energy of the middle 80% of its filled states, over all its element's atoms, and its marks are the means around their 10% and 90% points. Its count includes its share of the bonds, so a formally empty shell has one too.", "Energies are from the Fermi level, and states are counted down to −12 eV, or −17 for Nb 4d and Al 3p. A shell may have gaps between its marks, so its centre is a mean and needn't be a level. Weight in a distant band can pull a mark far out, and the centre too.", "Densities of states are of both spins, and are converged to about 5%, except beside narrow peaks and in dips. Those at the Fermi level are averaged over about 0.1 eV, so beside a steep edge they take in its tail.", "The rest of the states lies in shells that aren't named, such as most elements' outer s, or in no orbital, as between the atoms. Most metals' empty p shells aren't projected on, so their neighbours' counts and shares take in part of that weight."], "structure": {"cell": {"a": 6.154}, "sites": [["Ru", "8c", 0.25, 0.25, 0.25], ["Nb", "4a", 0, 0, 0], ["Al", "4b", 0.5, 0.5, 0.5]], "relaxed_in": "r²SCAN", "starting_structure": "a measured one from the Crystallography Open Database"}, "values": {"filled_shells": {"Ru 4d": {"electrons_per_atom": 7.4, "centre_eV": -2.88, "lower_mark_eV": -4.9, "upper_mark_eV": -1.2}, "Nb 4d": {"electrons_per_atom": 3.9, "centre_eV": -3.5, "lower_mark_eV": -5.7, "upper_mark_eV": -1.6}, "Al 3p": {"electrons_per_atom": 2.1, "centre_eV": -3.7, "lower_mark_eV": -5.6, "upper_mark_eV": -1.2}}, "states_at_the_fermi_level_per_eV_per_atom": 0.035, "mean_states_per_eV_per_atom_in_ranges_from_the_fermi_level": {"−1.5 to 0 eV": 0.59, "−0.3 to 0 eV": 0.05, "0 to 0.3 eV": 0.035, "0 to 1.5 eV": 0.63}, "shares_at_the_fermi_level_percent": {"Nb 4d": 43, "Ru 4d": 38, "Al 3p": 12, "the rest": 6}, "states_at_the_fermi_level_per_eV_per_atom_of_its_element": {"Ru 4d": 0.027, "Nb 4d": 0.061, "Al 3p": 0.018}}, "ground_state": {"method": "r²SCAN", "program": "our DFT code", "energy_above_hull_meV_per_atom": 0, "magnetic_order": "none"}, "notes_on_the_results": {"notes": ["Within 1.5 eV of the Fermi level the density of states, per eV and atom and averaged over about 0.1 eV, is highest (1.85) at +1.25 eV. Within 1.5 eV of the Fermi level it is lowest (0.028) at +0.05 eV."]}, "run_times": {"this_property": ["Our DFT code, r²SCAN single point with density of states (4 atoms, 10×10×10 k-mesh, 19×19×19 k-mesh for the density of states): 5 s on 4 vCPUs (AMD EPYC)."]}}